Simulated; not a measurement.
{"formula": "InTe", "space_group": "R3m", "property": "refractive index and optical absorption", "method": {"name": "r²SCAN+rVV10 by independent particles, moved to HSE06's gap, without excitons, local fields, phonons or spin–orbit coupling", "program": "dft", "known_error": "In our tests on 54 crystals with direct gaps over 1.2 eV, it missed the refractive index measured below the gap by 3% on average, while Abbe numbers were about a quarter too high, and absorption near the edge was often only half the measured."}, "notes": ["Local fields would lower the index and the absorption most for light polarised perpendicular to its layers. In our tests on four layered semiconductors, that index less the one within the layers was 0.2 to 0.6 too high, so a large birefringence may be half the real one, and a small one many times too small or of the wrong sign. If p, d or f levels of Te form a band edge, spin–orbit coupling mixes them, which can shrink the spread between polarisations.", "The onsets share the error of HSE06's gap. In our tests on 150 semiconductors to which it gave 1 to 4 eV, HSE06 missed the measured gap by 0.3 eV on average, and was up to about 1 eV too narrow in ionic ones.", "Coordinates of k are in the reciprocal axes of the conventional cell.", "The remaining notes are on the crystal's structure and ground state.", "Without spin–orbit coupling, a narrow gap in r²SCAN+rVV10 of a compound of Sb, Te, Hg or Tl can be too wide as well as too narrow."], "caution": "Some of these results are doubtful; see the notes after them.", "structure": {"cell": {"a": 4.312, "c": 26.659}, "sites": [["In", "3a", 0, 0, 0], ["In", "3a", 0, 0, 0.1042], ["Te", "3a", 0, 0, 0.2816], ["Te", "3a", 0, 0, 0.4894]], "relaxed_in": "r²SCAN+rVV10", "starting_structure": "a calculated one from the Open Quantum Materials Database"}, "values": {"refractive_index_at_long_wavelengths": 2.99, "electronic_permittivity": 8.97, "refractive_index_at_589_nm": 3.48, "refractive_index_at_589_nm_by_polarisation": {"across c": 3.46, "along c": 3.54}, "birefringence_at_long_wavelengths": 0.129, "birefringence_at_589_nm": 0.079, "abbe_number": null, "onset_of_direct_absorption_at_1_per_μm_eV": 1.27, "onset_above_band_gap_eV": 0.25, "onset_of_direct_absorption_at_10_per_μm_eV": 2.63, "direct_absorption_at_589_nm_per_μm": 2.5, "efficiency_of_an_ideal_solar_cell_0.5_μm_thick_by_direct_absorption_percent": 24.0}, "ground_state": {"method": "r²SCAN+rVV10", "program": "dft", "energy_above_hull_meV_per_atom": 0, "magnetic_order": "none"}, "notes_on_the_results": {"notes": ["Every transition is moved up by 0.26 eV, which makes the least direct gap 1.02 eV, as in HSE06. That is also its band gap.", "The transition across r²SCAN+rVV10's least direct gap, at the zone-boundary point k = (0, 0, 1.5), is allowed: its Kane energy 2|p|²/m is 3.06 eV, as a mean over polarisations (0.00 across c and 9.2 along c).", "Some polarisation reaches 1 per μm at 1.04 eV, and at 2.10 eV all of them do, a spread of 1.05 eV. By axis, it is first reached at 2.10 eV across c and 1.04 eV along c.", "Up to 8 eV, the mean ε₂, smoothed, has peaks of 19 at 3.7 eV and 11 at 5.9 eV.", "Light of 589 nm lies above the direct gap, so the index there is the real part of a complex one, which we haven't tested and which can change fast with the wavelength. The mean index rises by 0.5474 from 656 to 486 nm, for an Abbe number of 4.5, which doesn't count, since the crystal absorbs at or near those wavelengths.", "Sunlight (AM1.5G) offers 47.3 mA/cm² above the band gap of 1.02 eV, of which a film 500 nm thick on a mirror, with no reflection at its front, absorbs 36.3. With only the radiative loss of a perfect absorber with that gap, a film's efficiency would be 24.0%.", "Spin–orbit coupling, which is left out, narrows the least direct gap by 0.11 eV, and may move the onsets by as much."]}, "run_times": {"this_property": ["HSE06 single point with band energies (4 atoms, 100 k-points, bands at 2 k-points): 18 s on 16 vCPUs (AMD EPYC).", "r²SCAN+rVV10 single point with independent-particle optics, 2 runs (4 atoms, 256 k-points): 15 s (1 k-point for the optics, 8 empty bands) and 4.4 min (25 empty bands) on 4 vCPUs (AMD EPYC).", "Together these used 23 vCPU-minutes."]}}